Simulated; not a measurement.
{"formula": "Ce2Rh2Tl", "space_group": "P4/mbm", "property": "Bader charges", "method": {"name": "r²SCAN, with Bader's analysis of the density", "program": "our DFT code", "known_error": "In our tests on over 100 crystals, our DFT code's and VASP's mean charges of an element differed by 0.01 e in the median, and by about 0.3 e at most, in perchlorates, where our DFT code's match a calculation with all the electrons."}, "notes": ["A Bader charge is not an oxidation state: in a salt it's usually smaller, and in an alloy it also counts how the atoms share the space.", "Our own script averages the atoms' charges, and gives any maximum of the density on a bond between two like atoms of a non-metal or metalloid to those atoms.", "Electrons between the atoms, as in an electride, count as an atom's unless the density has a maximum there.", "The values leave out spin–orbit coupling.", "The remaining notes are on the crystal's structure and ground state.", "r²SCAN leaves the 4f electron of trivalent Ce at the Fermi level, which can make an insulator a metal. A partly filled 4f shell has several states in r²SCAN, and a calculation can end in one that is up to 0.1 eV per atom above the lowest."], "caution": "The crystal's structure or ground state is in some doubt; see the notes after the results.", "values": {"mean_charges_e": {"Ce": 1.36, "Rh": -1.1, "Tl": -0.52}, "mean_basin_volumes_Å3": {"Ce": 19.6, "Rh": 21.7, "Tl": 26.2}}, "structure": {"cell": {"a": 7.706, "c": 3.664}, "sites": [["Ce", "4g", 0.1718, 0.6718, 0], ["Rh", "4h", 0.3655, 0.8655, 0.5], ["Tl", "2b", 0, 0, 0.5]], "relaxed_in": "r²SCAN", "starting_structure": "a calculated one from the Alexandria database"}, "ground_state": {"method": "r²SCAN", "program": "our DFT code", "energy_above_hull_meV_per_atom": 0, "magnetic_order": "antiferromagnetic", "kind_of_order_is_decided_in_this_method": false}, "notes_on_the_results": {"notes": ["The remaining notes are on the crystal's structure and ground state.", "The magnetic order is undecided, since the lowest states are too close to rank with confidence. DFT often gives a metal weak moments that the real one lacks, so this one's may not be real.", "Spin–orbit coupling takes the ground state's largest spin moment from 0.27 to 0.12 μB."]}, "run_times": {"this_property": ["Our DFT code, r²SCAN single point with Bader charges (20 atoms, 224 k-points, spin-polarised): 2.4 min on 16 vCPUs (Intel Xeon)."]}}